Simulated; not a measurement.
{"formula": "BaCa(CO3)2", "space_group": "P321", "property": "point defect", "of": {"defect": "Ho on Ca's site"}, "method": {"name": "HSE06 supercell at one k-point, with the atoms held where r²SCAN left them after a search in PBEsol, and corrected for its size, with the 4f electrons of Ho held in the core, as many as Ho³⁺ has", "program": "VASP 6.6.1, with our DFT code for the band gap and the permittivities, and pydefect 0.10.1 for the correction", "known_error": "This sort of defect wasn't checked systematically, but donors' levels deeper than 0.1 eV were 0.3 eV from measured ones on average, and anion vacancies' 0.5 eV; any level at which the 4f shell of Ho gains or loses an electron is missing, and so is any charge that needs one."}, "notes": ["Charges from +1 to −1 were calculated, in a supercell of 90 atoms whose images lie 10.6 Å apart. There, at one mean-value k-point, away from Γ, VASP relaxed eleven defect structures with PBEsol, and then, with r²SCAN, the best at each charge that the defect held. A relaxation stops, often at its first step in the second functional, once it is predicted to gain under 4 meV more in the first or 8 meV in the second, and that gain is counted. One that runs out of steps may have up to 50 meV left. The size correction (after Kumagai and Oba) uses a static permittivity of 7.0 to 7.9 by axis.", "The 4f electrons of Ho are held in the core, so any band edge, level or trapping that they would bring is left out.", "This Ho has its usual valence at a charge of +1, so at −1 the last electrons may be trapped on the host's atoms beside it. Only the nearest neighbours are listed, so longer bonds may be left out.", "The remaining notes are on the crystal's structure and ground state.", "The gap in r²SCAN is typically 20 to 30% too narrow, by our tests."], "caution": "Some of these results are doubtful; see the notes after them.", "structure": {"cell": {"a": 8.69, "c": 6.125}, "sites": [["Ba", "3e", 0.3122, 0, 0], ["Ca", "3f", 0.6387, 0, 0.5], ["C", "2c", 0, 0, 0.2656], ["C", "2d", "1/3", "2/3", 0.1833], ["C", "2d", "1/3", "2/3", 0.6439], ["O", "6g", 0.0051, 0.8547, 0.2593], ["O", "6g", 0.1791, 0.6539, 0.1807], ["O", "6g", 0.1902, 0.5139, 0.6401]], "relaxed_in": "r²SCAN", "starting_structure": "a measured one from the Crystallography Open Database"}, "values": {"host_band_gap_eV": 6.1, "stable_charges": [1, -1], "transition_levels": [{"charges": "+1/-1", "above_valence_band_eV": 4.17, "below_conduction_band_eV": 1.93}]}, "ground_state": {"method": "r²SCAN", "program": "our DFT code", "energy_above_hull_meV_per_atom": 0, "magnetic_order": "none"}, "notes_on_the_results": {"notes": ["VASP then ran HSE06 on three of the defect's structures and on the perfect cell, with the atoms held. Those are the states that were stable in r²SCAN or might become so, and the hybrid hasn't tested any other charge. The valence-band top is the perfect cell's highest level, moved by r²SCAN's step from its k-point to the true top, and the gap of 6.1 eV is HSE06's by our DFT code.", "As the Fermi level rises through the gap, the defect's charge goes from +1 to −1. (+1/−1) lies 4.17 eV above the valence-band top and 1.93 eV below the conduction-band bottom. It takes more than one electron at once (negative U), and there the charge 0 lies 0.88 eV higher.", "Counting from the valence-band top, the study from r²SCAN's energies, in the same gap, has (+1/−1) at 4.09 eV.", "At a charge of +1, it has 8 O at 2.26 to 2.46 Å, where Ca had 8 O at 2.37 to 2.58 Å. At a charge of −1, it has 8 O at 2.14 to 2.54 Å, where Ca had 8 O at 2.37 to 2.58 Å.", "HSE06 often makes so wide a gap too narrow, by a few tenths of an eV or, in the widest, by over 2 eV, so levels may lie further from one edge or both than is given, and one just inside the true gap may be missed.", "Another form of this crystal is 3 meV per atom lower, so this one may be unstable to a distortion that this supercell can't hold."]}, "run_times": {"this_property": ["Our DFT code, r²SCAN single point (30 atoms, 36 k-points): 22 s on 4 vCPUs (AMD EPYC).", "Our DFT code, HSE06 single point (30 atoms, 18 k-points): 71 s on 16 vCPUs (AMD EPYC).", "Our DFT code, r²SCAN single point with band energies (30 atoms, 60 k-points, bands at 4 k-points): 23 s on 4 vCPUs (AMD EPYC).", "Our DFT code, r²SCAN DFPT Γ-point phonons, permittivity and Born charges with their ground state (30 atoms, 36 k-points, further k-points of its own for the field's response): 93 s on 16 vCPUs (AMD EPYC).", "pydefect, finite-size charge corrections, 12 runs: 2 to 3 s each on 4 vCPUs, summing to 27 s.", "Its runs, timed or not, include those on the perfect crystal, and the semilocal search for the defect's structures."]}}